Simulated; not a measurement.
{"formula": "CsXeF7", "space_group": "P2_13", "property": "orbital make-up of the electronic states", "method": {"name": "r²SCAN, with Löwdin's projections of the states", "program": "our DFT code", "known_error": "In our tests on 61 crystals, our DFT code and VASP agreed within 0.05 eV on a centre and 1 point on a share nine times in ten, but another choice of orbitals often changes a share by 10 to 60% of itself, and typically moves a centre by 0.1 eV, or by 0.3 for an early metal's d and 0.7 for a metal's p."}, "notes": ["Our DFT code projects the states on free atoms' orbitals, made orthogonal by Löwdin's method, and our own script averages over energy, so counts and shares are approximate.", "A shell's centre is the mean energy of the middle 80% of its filled states, over all its element's atoms, and its marks are the means around their 10% and 90% points. Its count includes its share of the bonds, so a formally empty shell has one too.", "What a shell has below the lowest energy that is counted, as in the 2s bands of N, O and F, is left out, so its count can be short.", "Energies are from the valence-band top, and states are counted down to −12 eV, or −17 for Cs 5p. A shell may have gaps between its marks, so its centre is a mean and needn't be a level. Weight in a distant band can pull a mark far out, and the centre too.", "The shares of the highest filled and the lowest empty state are means over any states that are degenerate with them. Those within 0.3 eV can differ, since a flatter band nearby can outweigh that state.", "The rest of the states lies in shells that aren't named, such as most elements' outer s, or in no orbital, as between the atoms. Most metals' empty p shells aren't projected on, so their neighbours' counts and shares take in part of that weight.", "The empty d shell of Cs isn't projected on, so the other atoms' shares take in part of that weight.", "These states are calculated without spin–orbit coupling, which would split Cs 5p and Xe 5p.", "The remaining notes are on the crystal's structure and ground state.", "The gap of a halide in r²SCAN is typically 25 to 35% too narrow, by our tests.", "With spin–orbit coupling a gap in r²SCAN is usually too narrow, so it needn't be nearer the real one than the gap without."], "caution": "The crystal's structure or ground state is in some doubt; see the notes after the results.", "structure": {"cell": {"a": 8.523}, "sites": [["Cs", "4a", 0.1008, 0.1008, 0.1008], ["Xe", "4a", 0.4024, 0.4024, 0.4024], ["F", "4a", 0.5432, 0.5432, 0.5432], ["F", "12b", 0.0868, 0.8208, 0.8464], ["F", "12b", 0.1082, 0.6986, 0.113]], "relaxed_in": "r²SCAN", "starting_structure": "a calculated one from the Materials Project"}, "values": {"filled_shells": {"Cs 5p": {"electrons_per_atom": 6.0, "centre_eV": -4.42, "lower_mark_eV": -4.7, "upper_mark_eV": -3.0}, "Xe 5p": {"electrons_per_atom": 2.2, "centre_eV": -7.2, "lower_mark_eV": -7.3, "upper_mark_eV": -7.0}, "F 2p": {"electrons_per_atom": 5.5, "centre_eV": -2.44, "lower_mark_eV": -5.3, "upper_mark_eV": -1.0}}, "shares_within_0.3_eV_of_the_valence_band_top_percent": {"F 2p": 82, "the rest": 18}, "shares_within_0.3_eV_of_the_conduction_band_bottom_percent": {"Xe 5p": 50, "F 2p": 43, "the rest": 7}, "shares_of_the_highest_filled_state_percent": {"F 2p": 82, "the rest": 18}, "shares_of_the_lowest_empty_state_percent": {"Xe 5p": 49, "F 2p": 42, "the rest": 8}}, "ground_state": {"method": "r²SCAN", "program": "our DFT code", "energy_above_hull_meV_per_atom": 0, "magnetic_order": "none"}, "notes_on_the_results": {"notes": ["The highest energy at which Cs 5p holds most of the states is −4.41 eV, and the next band begins 0.60 eV above that.", "The remaining notes are on the crystal's structure and ground state.", "The ground state's band edges weren't searched for again with spin–orbit coupling, so its gap with that may be too wide."]}, "run_times": {"this_property": ["Our DFT code, r²SCAN single point with density of states (36 atoms, 3×3×3 k-mesh, 7×7×7 k-mesh for the density of states): 50 s on 16 vCPUs (AMD EPYC)."]}}